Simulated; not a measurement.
{"formula": "FeHfBr6", "space_group": "C2/c", "property": "orbital make-up of the electronic states", "method": {"name": "r²SCAN+U+rVV10 (U = 2.5 eV on Fe), with Löwdin's projections of the states", "program": "our DFT code", "known_error": "In our tests on eleven compounds of Cr to Ni, VASP's U, which acts on other orbitals than our DFT code's, gave the d states 1 to 9 points more of the valence edge, in one made the lowest empty state another band's, and moved the d states' centre up by up to 0.4 eV and the anion's p down by up to 0.6 in the five where those were compared, while another choice of orbitals often changes a share by 10 to 60% of itself."}, "notes": ["Our DFT code projects the states on free atoms' orbitals, made orthogonal by Löwdin's method, and our own script averages over energy, so counts and shares are approximate.", "A shell's centre is the mean energy of the middle 80% of its filled states, over all its element's atoms, and its marks are the means around their 10% and 90% points. Its count includes its share of the bonds, so a formally empty shell has one too.", "Energies are from the valence-band top, and states are counted down to −12 eV, or −17 for Hf 5d and Br 4p. A shell may have gaps between its marks, so its centre is a mean and needn't be a level. Weight in a distant band can pull a mark far out, and the centre too.", "The U lowers the filled states of the shell that it acts on and raises the empty ones, so these figures depend on its size.", "The shares of the highest filled and the lowest empty state are means over any states that are degenerate with them. Those within 0.3 eV can differ, since a flatter band nearby can outweigh that state.", "The rest of the states lies in shells that aren't named, such as most elements' outer s, or in no orbital, as between the atoms. Most metals' empty p shells aren't projected on, so their neighbours' counts and shares take in part of that weight.", "These states are calculated without spin–orbit coupling, which would split Br 4p and Hf 5d.", "The remaining notes are on the crystal's structure and ground state.", "The crystal's structure is within 0.1 Å of space group P-31c.", "In our tests on five chlorides and bromides, the gap in r²SCAN with a U was up to 1.5 eV too narrow.", "r²SCAN+U+rVV10 can choose the wrong magnetic order, or give one to a crystal that really has none.", "With a U, an order of the d orbitals can distort a crystal far more than it really does."], "caution": "The crystal's structure or ground state is in some doubt; see the notes after the results.", "structure": {"cell": {"a": 6.587, "b": 11.385, "c": 12.438, "beta": 90.21}, "sites": [["Fe", "4e", 0, 0.0002, 0.25], ["Hf", "4e", 0, 0.336, 0.25], ["Br", "8f", 0.1506, 0.1685, 0.3708], ["Br", "8f", 0.1707, 0.4917, 0.3731], ["Br", "8f", 0.1751, 0.16, 0.8707]], "relaxed_in": "r²SCAN+U+rVV10 (U = 2.5 eV on Fe)", "starting_structure": "a calculated one, made by putting other elements into a structure from the Materials Project or the Crystallography Open Database and relaxing it with the learned potential PET-OMat"}, "values": {"filled_shells": {"Fe 3d": {"electrons_per_atom": 6.2, "centre_eV": -3.56, "lower_mark_eV": -5.0, "upper_mark_eV": -0.3}, "Hf 5d": {"electrons_per_atom": 2.5, "centre_eV": null, "lower_mark_eV": null, "upper_mark_eV": -1.6}, "Br 4p": {"electrons_per_atom": 5.4, "centre_eV": -2.05, "lower_mark_eV": -3.8, "upper_mark_eV": -0.7}}, "shares_within_0.3_eV_of_the_valence_band_top_percent": {"Fe 3d": 70, "Br 4p": 29, "Hf 5d": 1, "the rest": 1}, "shares_within_0.3_eV_of_the_conduction_band_bottom_percent": {"Hf 5d": 46, "Fe 3d": 37, "Br 4p": 11, "the rest": 7}, "shares_of_the_highest_filled_state_percent": {"Fe 3d": 66, "Br 4p": 33, "Hf 5d": 1, "the rest": 1}, "shares_of_the_lowest_empty_state_percent": {"Fe 3d": 53, "Hf 5d": 32, "Br 4p": 9, "the rest": 6}}, "ground_state": {"method": "r²SCAN+U+rVV10", "program": "our DFT code", "energy_above_hull_meV_per_atom": 0, "magnetic_order": "antiferromagnetic"}, "notes_on_the_results": {"notes": ["Part of Hf 5d lies far down, among the s bands, which pull its lower mark down to −12.4 eV, and can pull its centre too, which comes out at −3.64 eV, so neither is given as a value.", "The remaining notes are on the crystal's structure and ground state.", "The crystal's relaxation began in space group P-31c with 16 atoms in the primitive cell, and didn't keep that symmetry.", "The electrons with a U may settle in several states, and this is the lowest that a search found in this cell."]}, "run_times": {"this_property": ["Our DFT code, r²SCAN+U+rVV10 single point with density of states (16 atoms, 75 k-points, 500-point k-mesh for the density of states, spin-polarised): 6.0 min on 16 vCPUs (Intel Xeon)."]}}